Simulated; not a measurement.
{"material": "rutile TiO₂ with 1 Dy for Ti and 1 Ta for Ti in 16 formula units, in the lowest arrangement found, stress-free", "wanted": "its permittivity, soft modes and gap, as a capacitor's dielectric", "series": ["rutile TiO₂ with 1 M for Ti and 1 Ta for Ti in 16 formula units, in the lowest arrangement found, stress-free: M changes", "rutile TiO₂ with n times 1 Dy for Ti and 1 Ta for Ti, in the lowest arrangement found, stress-free: the share changes", "rutile TiO₂ with 1 Dy for Ti in 16 formula units, made neutral, in the lowest arrangement found, stress-free: what makes it neutral changes", "rutile TiO₂ with 1 Dy for Ti and 1 M for Ti in 16 formula units, in the lowest arrangement found, stress-free: M changes"], "method": "Plane-wave PAW DFT in VASP 6.6.1 (a patched build, r10), at 0 K and without spin, in a neutral periodic cell, Ti₁₄DyTaO₃₂. It has a cutoff of 600 eV, mostly the GW potentials, a correction for Pulay stress, and 8 k-points, moved a quarter of a step off Γ. The 4f shell of Dy is held in the core. The learned potential PET-MAD relaxed all 6 distinct arrangements of the added and missing atoms. It then searched for distortions from 190 shaken starts, and PBEsol relaxed its lowest 6 minima and went on from the lowest. The arrangements had two searches, of which the second and longer favoured symmetric ones, and replaced the first only if PBEsol put it 3 meV per formula unit lower. Each functional relaxed the atoms and the lattice itself, and went on downhill wherever a vibration at Γ was unstable, alone or with a strain, whose stiffness was taken from the learned potential. So only distortions with this cell's period were tried. Force constants are by central differences: along all 141 directions in PBEsol, and along the soft and polar ones (25 in r²SCAN+rVV10 and 32 in the LDA) in the others, with PBEsol's between the rest. Optical permittivities and Born charges are by perturbation theory, which VASP doesn't have for meta-GGAs. So each permittivity that is labelled r²SCAN+rVV10 has that functional's structure and forces, but PBEsol's optical part and Born charges on that structure. For fields of 1 MV/cm, the atoms are relaxed at fixed strain under the field's forces on their zero-field Born charges, with the symmetry that the field leaves. Gaps are on a finer mesh through Γ. A hybrid's is for the r²SCAN+rVV10 structure, as PBEsol's gap there plus the hybrid's change from it on a coarse mesh. The dielectric-dependent hybrid is PBE0 with its share of exact exchange set to 1 over PBEsol's mean optical permittivity there.", "definitions": "Permittivities are relative and at fixed strain, for one domain with classical ions at 0 K, and have no part from moving walls, hopping defects or carriers. a, b and c are the conventional axes of the ideal rutile structure, as this cell deforms them. Where it shears them, values along a, b and c are along the three perpendicular directions that lie nearest to them. A mean is a third of the trace. A numerical range is for every force constant being 0.1 eV/Å² stiffer or softer, and a permittivity is given as over a value where a direction that carries a dipole is too flat to resolve. The permittivity between two fields is the change in electric displacement over the change in field, each applied to the relaxed cell. An axis's soft mode is the lowest transverse vibration that gives at least a tenth of the ions' permittivity along it, or else the one that gives most. Where several give about a tenth, a slight change in the forces can change which that is. A negative frequency is an imaginary one. A polar distortion is one that allows a polarisation which the ions on their ideal sites wouldn't, and may be only a dopant's off-centring. Shifts are from the nearest ideal sites, less the anions' mean shift. Their polarisation has no part from the electrons, and includes that of the atoms that move around a dopant or vacancy, which isn't ferroelectricity. Space groups hold within 0.012 Å, and coordinations are Hoppe's effective ones. A cell's framework is the bonds of the cations on Ti's sites, up to 1.3 times each one's mean length. The cell counts as its phase while it keeps most of the ideal framework's bonds, gains few others, and keeps roughly its shape, so it may be tilted, distorted, or rebuilt around a dopant.", "known_errors": ["Against measurements, where the first method is judged by marks that were set beforehand. In these checks alone, a cell with any polar distortion counts as having a 1/ε of 0, since none of the measured crystals is ferroelectric.", "1/ε of rutile, anatase, SnO₂ and GeO₂ at room temperature, in r²SCAN+rVV10, PBEsol and the LDA: 7 values are off by a mean 27%, 31% and 21%, or with signs −23%, −31% and −19% (mark 20%). That misses.", "1/ε of rutile, titanates and BaZrO₃ under 50 K, in r²SCAN+rVV10, PBEsol and the LDA: 6 values are off by a mean 32%, 49% and 31%, or with signs −27%, −49% and −2.7% (mark 20%). That misses.", "1/ε between undoped oxides or their axes, in r²SCAN+rVV10, PBEsol and the LDA: 20 changes are off by 23%, 24% and 26% of their mean size (mark 50%); the sign is right in 20, 20 and 20 of 20 (mark 80%). That passes. Scored again afterwards, with each polar cell's own permittivity: 20 changes are off by 24%, 26% and 26% of their mean size; the sign is right in 20, 19 and 20 of 20.", "1/ε with doping or alloying, in rutile, perovskites and MgO, where Al in rutile has only a sign, in r²SCAN+rVV10, PBEsol and the LDA: 7 changes are off by 132%, 122% and 136% of their mean size (mark 50%); the sign is right in 8, 5 and 7 of 10 (mark 80%). That misses. Scored again afterwards, with each polar cell's own permittivity: 7 changes are off by 62%, 72% and 63% of their mean size; the sign is right in 8, 6 and 7 of 10.", "SrTiO₃'s permittivity between ±1 MV/cm at room temperature, from a fit that is probably extrapolated, and which of two directions in rutile a field lowers more, in r²SCAN+rVV10, PBEsol and the LDA: 1 value is off by 39%, 54% and 17%, or with signs 39%, 54% and 17% (mark 30%); the sign is right in 1, 1 and 1 of 1 (mark 100%). That misses.", "Undoped oxides' soft modes at room temperature, in r²SCAN+rVV10, PBEsol and the LDA: 11 values are off by a mean 17%, 27% and 15%, or with signs −14%, −27% and −9% (mark 15%). That misses.", "Undoped oxides' lattice constants at room temperature, in r²SCAN+rVV10, PBEsol and the LDA: 12 values are off by a mean 0.2%, 0.3% and 1.2%, or with signs −0.2%, −0.3% and −1.2% (mark 0.5%). That passes.", "Undoped oxides' optical permittivity, which for the first method is PBEsol's on its structure, in r²SCAN+rVV10, PBEsol and the LDA: 7 values are off by a mean 15%, 16% and 15%, or with signs 15%, 16% and 15% (mark 10%). That misses.", "Undoped oxides' gaps, mostly optical ones, in HSE06, the dielectric-dependent hybrid, r²SCAN+rVV10, PBEsol and the LDA: 18 values are off by a mean 8%, 6%, 29%, 42% and 40%, or with signs −2.6%, 3.0%, −29%, −42% and −40% (mark 10%); 11 changes are off by 38%, 20%, 38%, 48% and 43% of their mean size (mark 50%); the sign is right in 10, 11, 10, 9 and 10 of 11 (mark 80%). That passes.", "Undoped rutile TiO₂ is much too soft here. Its permittivity in r²SCAN+rVV10 is about 270 along a and 440 along c, against a measured 90 and 167 at room temperature, and 115 and 251 at 4 K (Samara and Peercy). So it probably turns polar too readily with strain or dopants. In PBEsol even the stress-free crystal distorts, by its vibration at (½, ½, ¼), which the real one doesn't.", "A ferroelectric cell's permittivity is that of one frozen domain. So a dopant or strain that makes it more polar can lower it here, and yet raise it at room temperature, by bringing the Curie point nearer. No such permittivity has a check against measurements.", "A finer k-mesh moved a soft mode's force constant by up to 0.1 eV/Å² in rutile, anatase and SrTiO₃, which is about 3% of a permittivity of 100, and 30% of one of 1,000. Equivalent axes can differ by as much. Four cases were repeated whole on finer meshes, which moved their gaps by under 1%.", "In the first 63 repeats in Quantum ESPRESSO, with other potentials, PBEsol's 1/ε differed by a median 3%. Soft crystals differed more: KTaO₃'s permittivity was about 330 here and 2,500 there, and BaO's 109 and 75.", "A doped cell is one arrangement, and not an average over them. So the arrangement, and the cell's shape, can decide the sign of a change, and of a trend with the share.", "The learned potential slightly favours polar forms. Of the first 135 cells that were searched again from another seed, two ended lower, by 1 and 4 meV per formula unit. "], "doubts": ["Some of these results are doubtful; see the notes after them."], "principal_static_permittivities": {"PBEsol": [184, 242, 353]}, "its_share_of_the_ions'_permittivity": {"PBEsol": [0.19, 0.19, 0.28]}, "the_cell's_lowest_and_highest_optical_vibration_per_cm": {"PBEsol": [38, 820]}, "gap_eV": {"PBEsol": 1.91, "HSE06": 3.38, "dielectric-dependent hybrid": 3.07}, "dielectric-dependent_hybrid's_share_of_exact_exchange": 0.136, "space_group": {"r²SCAN+rVV10": "Cm, whose arrangement is itself polar", "PBEsol": "Cm, whose arrangement is itself polar", "LDA": "Cm, whose arrangement is itself polar"}, "a_b_c_A": {"PBEsol": [4.63, 4.63, 2.989]}, "angles_deg": {"PBEsol": [90.0, 90.0, 90.5]}, "volume_per_formula_unit_A3": {"PBEsol": 32.04}, "polarisation_of_the_ions'_shifts_by_formal_charges_uC_per_cm2": {"PBEsol": 13.5}, "changes": {"from": "rutile TiO₂, stress-free", "the gap, in eV": {"PBEsol": 0.04, "HSE06": -0.02, "dielectric-dependent hybrid": 0.07, "methods_agree_on_the_sign": "no"}}, "notes_on_the_results": {"doubts": ["In r²SCAN+rVV10 and the LDA a vibration that carries a dipole is so soft that the static permittivity along b (the most polarisable axis in PBEsol) is uncertain by more than 20%.", "The functionals differ more than twofold on the polarisation of its ions' shifts, so their static permittivities are for different states.", "In r²SCAN+rVV10 and the LDA the cell is polar, so its permittivity may be a frozen ferroelectric's, and far from that at room temperature."]}, "run_times": ["a search with the learned potential PET-MAD, 3 runs (48 atoms): 203 to 227 s each on 16 vCPUs (AMD EPYC, Intel Xeon).", "a search with the learned potential PET-MAD, 3 runs (48 atoms): 228 to 547 s each on 32 vCPUs (AMD EPYC, Intel Xeon).", "PBEsol relaxation in VASP, 25 runs (48 atoms): 157 to 1,364 s each on 32 vCPUs (AMD EPYC, Intel Xeon).", "PBEsol forces on displaced atoms in VASP, 25 runs (48 atoms): 1,183 to 6,566 s each on 32 vCPUs (AMD EPYC, Intel Xeon).", "r²SCAN+rVV10 relaxation in VASP, 5 runs (48 atoms): 493 to 1,931 s each on 32 vCPUs (AMD EPYC).", "PBEsol permittivity and Born charges by perturbation theory in VASP, 3 runs (48 atoms): 1,736 to 4,660 s each on 32 vCPUs (AMD EPYC, Intel Xeon).", "r²SCAN+rVV10 forces on displaced atoms in VASP, 17 runs (48 atoms): 645 to 1,911 s each on 32 vCPUs (AMD EPYC, Intel Xeon).", "r²SCAN+rVV10 relaxation under constant forces in VASP, 8 runs (48 atoms): 1,733 to 2,889 s each on 32 vCPUs (AMD EPYC, Intel Xeon).", "r²SCAN+rVV10 levels on a fine mesh in VASP (48 atoms): 1,667 s on 32 vCPUs (AMD EPYC).", "PBEsol relaxation under constant forces in VASP, 5 runs (48 atoms): 240 to 1,295 s each on 32 vCPUs (AMD EPYC, Intel Xeon).", "PBEsol levels on a fine mesh in VASP, 4 runs (48 atoms): 857 to 1,198 s each on 32 vCPUs (AMD EPYC).", "LDA relaxation in VASP, 5 runs (48 atoms): 215 to 1,233 s each on 32 vCPUs (AMD EPYC).", "LDA forces on displaced atoms in VASP, 10 runs (48 atoms): 391 to 2,411 s each on 32 vCPUs (AMD EPYC, Intel Xeon).", "LDA permittivity and Born charges by perturbation theory in VASP (48 atoms): 2,783 s on 32 vCPUs (AMD EPYC).", "LDA relaxation under constant forces in VASP, 3 runs (48 atoms): 768 to 1,223 s each on 32 vCPUs (AMD EPYC, Intel Xeon).", "LDA levels on a fine mesh in VASP (48 atoms): 1,036 s on 32 vCPUs (AMD EPYC).", "HSE06 single point in VASP, 3 runs (48 atoms): 4,374 to 7,218 s each on 32 vCPUs (AMD EPYC, Intel Xeon).", "dielectric-dependent hybrid single point in VASP (48 atoms): 3,142 s on 32 vCPUs (AMD EPYC)."]}